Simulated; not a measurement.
{"formula": "BaSr4S5", "space_group": "Immm", "property": "dielectric response", "method": {"name": "r²SCAN perturbation theory for the field, and r²SCAN+rVV10 finite displacements for the vibrations, at 0 K", "program": "dft", "known_error": "In our tests against measurements, in r²SCAN, electronic permittivities of main-group and closed-shell compounds were typically 4% too high (65 crystals), and static ones under 20 were 4% off (85, mostly measured at room temperature)."}, "notes": ["The indices and the reflectance, at normal incidence, hold well below the gap and above the vibrations, and the polarisability is by Clausius and Mossotti's relation. A single permittivity is a mean over directions, and the single index and the reflectance follow from the mean electronic permittivity. The principal indices are listed lowest first, and the birefringence is their spread.", "Tensors have x along a and y in the plane of a and b, and a Born tensor is that of the atom at its site's listed position, with a row for each direction of the field. An element's sites are numbered in the structure's order.", "The listed frequencies are harmonic, at Γ and transverse, with each degenerate set given once. Stability away from Γ wasn't calculated.", "The remaining notes are on the crystal's structure and ground state.", "The gap in r²SCAN+rVV10 is typically 20 to 30% too narrow, by our tests."], "values": {"static_permittivity": 11.0, "electronic_permittivity": 4.33, "ionic_permittivity": 6.64, "refractive_index": 2.08, "principal_refractive_indices": [2.079, 2.081, 2.081], "birefringence": 0.002, "reflectance_below_the_gap": 0.123, "electronic_polarisability_Å3_per_formula_unit": 35.6, "static_permittivity_tensor": [[11.0, 0, 0], [0, 11.2, 0], [0, 0, 10.8]], "electronic_permittivity_tensor": [[4.32, 0, 0], [0, 4.33, 0], [0, 0, 4.33]], "born_charges_e": [{"site": "Ba", "mean": 2.58, "tensor": [[2.49, 0, 0], [0, 2.64, 0], [0, 0, 2.6]]}, {"site": "Sr1", "mean": 2.36, "tensor": [[2.39, 0, 0], [0, 2.33, 0], [0, 0, 2.37]]}, {"site": "Sr2", "mean": 2.36, "tensor": [[2.37, 0, 0], [0, 2.36, 0], [0, 0, 2.35]]}, {"site": "S1", "mean": -2.45, "tensor": [[-2.36, 0, 0], [0, -2.64, 0], [0, 0, -2.35]]}, {"site": "S2", "mean": -2.42, "tensor": [[-2.43, 0, 0], [0, -2.36, 0], [0, 0, -2.47]]}, {"site": "S3", "mean": -2.37, "tensor": [[-2.39, 0, 0], [0, -2.33, 0], [0, 0, -2.38]]}], "infrared_active_frequencies_cm-1": [70, 77, 95, 103, 119, 134, 154, 169, 177, 191, 193, 195, 209, 235, 251], "permittivity_that_each_adds": [0.0, 0.09, 0.0, 0.05, 0.0, 0.0, 0.67, 2.08, 1.83, 1.34, 0.0, 0.11, 0.26, 0.19, 0.01], "other_optical_frequencies_cm-1": [79, 90, 99, 117, 124, 133, 176, 193, 202, 206, 214, 263], "highest_polar_longitudinal_frequency_cm-1": 289}, "structure": {"cell": {"a": 4.301, "b": 6.108, "c": 21.57}, "sites": [["Ba", "2a", 0, 0, 0], ["Sr", "4i", 0, 0, 0.2023], ["Sr", "4i", 0, 0, 0.3983], ["S", "2d", 0.5, 0, 0.5], ["S", "4j", 0.5, 0, 0.106], ["S", "4j", 0.5, 0, 0.3007]], "relaxed_in": "r²SCAN+rVV10", "starting_structure": "a calculated one from the Alexandria database"}, "ground_state": {"method": "r²SCAN+rVV10", "program": "dft", "energy_above_hull_meV_per_atom": 14, "magnetic_order": "none"}, "notes_on_the_results": {"notes": ["Of the 6.64 that the ions add to the mean permittivity, 2.08 comes from the vibration at 169 cm⁻¹ (kinetic energy 74% S and 25% Sr), 1.83 from that at 177 cm⁻¹ (74% S and 25% Sr) and 1.34 from that at 191 cm⁻¹ (79% S and 20% Sr). The lowest vibration that adds 0.1 or more is at 154 cm⁻¹ (81% S and 19% Sr), and adds 0.67. The polar vibrations' mean frequency, weighted by what each adds and taken over inverse squares, is 175 cm⁻¹. That leaves out those under 103 cm⁻¹, which together add only 0.09.", "The lowest optical vibration's kinetic energy is 43% Sr, 41% Ba and 15% S, and the highest one's 86% S and 14% Sr.", "The structure's symmetry forbids piezoelectricity."]}, "run_times": {"this_property": ["r²SCAN+rVV10 finite-difference Γ-point phonons with their ground state (10 atoms, 64 k-points): 30 s on 16 vCPUs (AMD EPYC).", "r²SCAN DFPT permittivity and Born charges with their ground state (10 atoms, 64 k-points, further k-points of its own for the field's response): 20 s on 16 vCPUs (AMD EPYC).", "Together these used 13 vCPU-minutes."]}}